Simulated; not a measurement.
{"formula": "Cr5Rh6Pt", "space_group": "Immm", "property": "relaxed structure and formation energy", "method": {"name": "r²SCAN", "program": "dft", "known_error": "On magnetic metals in our tests, it missed measured formation enthalpies by 0.08 eV per atom and volumes by 2% on average. Its competing phases and elements may have used any of our builds. Put on one zero, their energies agreed within 0.13 meV per atom in nine of ten, but about one magnetic run in fifty ended in another state."}, "notes": ["A learned potential took the relaxation's first steps, and DFT finished it. No distortion of lower symmetry was looked for, except any that an order of spins or orbitals brings, so the crystal may be unstable against one.", "In our tests the cohesive energies of 22 transition metals missed by 0.4 eV per atom on average, and a compound carries its elements' errors in proportion.", "The states at the Fermi level are averaged over about 0.1 eV.", "A label such as Cr1 counts that element's sites, in the structure's order.", "The formation energy is relative to antiferromagnetic bcc Cr, fcc Rh and fcc Pt.", "Our list of phases has no other structure of this formula, so none was compared.", "r²SCAN puts the magnetic metals Cr, Fe and Co too low in energy beside many of their compounds, so one that has been made can seem unstable, most of all where that element is among its competing phases. In our tests, the formation energies of CoSb, Co₂P, Zr₂Co, HfCo₂, FeGe, FeSi and Cr₃Si lay about 0.1 to 0.2 eV per atom above measured ones, but those of Pt's alloys with Cr or Fe (CrPt₃, FePt, FePt₃ and Fe₃Pt) lay about as far below.", "r²SCAN can give a metal moments that are too large, or that the real one lacks, and can choose the wrong order.", "r²SCAN's large moments on Cr made several metals' volumes over 5% too large in our tests."], "structure": {"cell": {"a": 3.825, "b": 7.479, "c": 11.5}, "sites": [["Cr", "2a", 0, 0, 0], ["Cr", "4i", 0, 0, 0.3351], ["Cr", "4j", 0.5, 0, 0.1656], ["Rh", "4h", 0, 0.2566, 0.5], ["Rh", "8l", 0, 0.2475, 0.167], ["Pt", "2d", 0.5, 0, 0.5]], "relaxed_in": "r²SCAN", "before_relaxation": {"source": "a calculated one from the Alexandria database", "space_group": "Immm", "cell": {"a": 3.794, "b": 7.491, "c": 11.437}, "sites": [["Cr", "2a", 0, 0, 0], ["Cr", "4i", 0, 0, 0.3296], ["Cr", "4j", 0.5, 0, 0.1647], ["Rh", "4h", 0, 0.2625, 0.5], ["Rh", "8l", 0, 0.2449, 0.168], ["Pt", "2d", 0.5, 0, 0.5]]}}, "values": {"formation_energy_eV_per_atom": -0.183, "energy_above_hull_meV_per_atom": 28, "cohesive_energy_eV_per_atom": 4.83, "band_gap_eV": 0.0, "states_at_fermi_level_per_eV_per_atom": 0.8, "unenhanced_sommerfeld_coefficient_mJ_per_K2_per_mol_of_atoms": 1.89, "density_g_per_cm3": 10.83, "volume_Å3_per_atom": 13.71, "magnetic_order": "antiferromagnetic", "kind_of_order_is_decided_in_this_method": true, "net_moment_μB_per_formula_unit": 0.0, "formation_energy_with_spin_orbit_eV_per_atom": -0.182, "band_gap_with_spin_orbit_eV": 0.0, "states_at_fermi_level_with_spin_orbit_per_eV_per_atom": 0.81, "dimensions_of_bonding": 3, "is_polar": false, "nearest_neighbours_Å": {"Cr–Rh": 2.63, "Rh–Pt": 2.69}, "neighbours": {"Cr1": "8 Rh (4 at 2.64 and 4 at 2.67 Å) and 4 Cr at 2.70 Å [cuboctahedron]", "Cr2": "8 Rh (2 at 2.68, 4 at 2.69 and 2 at 2.70 Å), 2 Pt at 2.69 Å and 2 Cr at 2.73 Å [cuboctahedron]", "Cr3": "8 Rh (2 at 2.63, 4 at 2.66 and 2 at 2.70 Å) and 4 Cr (2 at 2.70 and 2 at 2.73 Å) [cuboctahedron]", "Rh1": "6 Cr (2 at 2.63, 2 at 2.64 and 2 at 2.70 Å), 2 Pt at 2.71 Å and 4 Rh at 2.71 Å [cuboctahedron]", "Rh2": "7 Cr at 2.66 to 2.70 Å, 1 Pt at 2.69 Å and 4 Rh (2 at 2.70 and 2 at 2.71 Å) [cuboctahedron]", "Pt": "8 Rh (4 at 2.69 and 4 at 2.71 Å) and 4 Cr at 2.69 Å [cuboctahedron]"}, "shortest_distances_of_other_pairs_Å": {"Pt–Pt": 3.82}, "lowest_mixture_of_other_formulas": [{"formula": "CrRh", "space_group": "Pmma", "share_of_atoms": 0.5, "formation_energy_eV_per_atom": -0.159, "structure_is_by_analogy": true}, {"formula": "CrRh3", "space_group": "Pm-3m", "share_of_atoms": 0.333, "formation_energy_eV_per_atom": -0.155, "structure_is_from": "the Materials Project"}, {"formula": "CrPt", "space_group": "P4/mmm", "share_of_atoms": 0.167, "formation_energy_eV_per_atom": -0.477, "structure_is_from": "the Materials Project"}], "energy_above_that_mixture_meV_per_atom": 28}, "notes_on_the_results": {"notes": ["The values with spin–orbit coupling rest on a further run, with no atom moved and the spins started along c. All the others leave it out. The coupling's change in the states at the Fermi level is only rough, above all near a band's edge, since its tetrahedra aren't corrected for the bands' curvature.", "The hull is built from a list of measured and predicted phases of these elements, in the same method. Most of those were relaxed by a learned potential and then loosely by DFT, which in a few left the potential's cell as it was. Where a further search of such a phase's structure and magnetic order ended lower and lowers the hull, that result counts."]}, "run_times": {"relaxation_and_ground_state": ["The learned potential PET-OMat, first guess at the structure, which DFT may not use (12 atoms): 8 s on 4 vCPUs (Intel Xeon).", "r²SCAN single point, 2 runs (12 atoms): 17 s (72 k-points, spin-polarised) and 17 s (300 k-points, light settings) on 4 vCPUs (Intel Xeon).", "r²SCAN single point, 36 runs (spin-polarised): from 5 s (12 atoms, 300 k-points, light settings) to 89 s (24 atoms, 180 k-points, light settings) on 16 vCPUs, summing to 16 min.", "r²SCAN relaxation, 3 runs (spin-polarised): from 15 s (12 atoms, 288 k-points, 6 steps) to 29 s (24 atoms, 112 k-points, 6 steps) on 16 vCPUs (AMD EPYC), summing to 63 s.", "r²SCAN single point (12 atoms, 300 k-points, spin-polarised, light settings): 26 s on 16 vCPUs (AMD EPYC).", "r²SCAN single point with band energies (24 atoms, 270 k-points, bands at 120 k-points, spin-polarised): 48 s on 16 vCPUs (AMD EPYC).", "r²SCAN single point with density of states (24 atoms, 72 k-points, 576-point k-mesh for the density of states, spin-polarised): 31 s on 16 vCPUs (AMD EPYC).", "r²SCAN+SOC single point with density of states (24 atoms, 72 k-points, 576-point k-mesh for the density of states): 2.0 min on 16 vCPUs (AMD EPYC).", "Together these used 5.6 vCPU-hours."]}}